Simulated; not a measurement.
{"formula": "C10H6N2S3", "space_group": "P2_1", "property": "band gap", "method": {"name": "HSE06, without phonons or spin–orbit coupling, but for the values that name the coupling", "program": "dft", "known_error": ""}, "notes": ["HSE06's band edges were sought on its k-mesh, at points where the ground state's bands lie at or near their edges, and where its own levels pointed to a narrower gap. So a place that symmetry doesn't fix is usually taken from those bands, and is only rough.", "Coordinates of k are in the reciprocal axes of the conventional cell."], "structure": {"cell": {"a": 3.75, "b": 10.599, "c": 12.545, "beta": 98.39}, "sites": [["C", "2a", 0.0092, 0, 0.4769], ["C", "2a", 0.0634, 0.1034, 0.3212], ["C", "2a", 0.0916, 0.8843, 0.4355], ["C", "2a", 0.1284, 0.7346, 0.1756], ["C", "2a", 0.1445, 0.9928, 0.2706], ["C", "2a", 0.1592, 0.8812, 0.3292], ["C", "2a", 0.2273, 0.6114, 0.1637], ["C", "2a", 0.3938, 0.3777, 0.135], ["C", "2a", 0.4042, 0.6651, 0.3382], ["C", "2a", 0.4036, 0.568, 0.2656], ["H", "2a", 0.0244, 0.2981, 0.8804], ["H", "2a", 0.0926, 0.7991, 0.4839], ["H", "2a", 0.0526, 0.5054, 0.4412], ["H", "2a", 0.0552, 0.1916, 0.277], ["H", "2a", 0.2037, 0.9958, 0.1887], ["H", "2a", 0.5139, 0.6728, 0.4222], ["N", "2a", 0.0049, 0.6089, 0.5774], ["N", "2a", 0.2364, 0.7659, 0.2821], ["S", "2a", 0.1818, 0.5023, 0.0606], ["S", "2a", 0.4467, 0.2377, 0.083], ["S", "2a", 0.4482, 0.9135, 0.7305]], "relaxed_in": "r²SCAN+rVV10", "starting_structure": "a measured one from the Crystallography Open Database"}, "values": {"band_gap_eV": 2.62, "gap_type": "indirect", "valence_top_at": "zone-boundary point k = (0, 0, 0.5)", "conduction_bottom_at": "zone-boundary point k = (0.5, 0, 0)", "least_direct_gap_eV": 3.13, "least_direct_gap_at": "near k = (0.03, 0, −0.14)", "band_gap_with_spin_orbit_eV": 2.61}, "ground_state": {"method": "r²SCAN+rVV10", "program": "dft", "energy_above_hull_meV_per_atom": 274, "band_gap_eV": 2.0, "magnetic_order": "none"}, "notes_on_the_results": {"notes": ["The gap with spin–orbit coupling is HSE06's, less the 0.01 eV that the coupling takes from the gap in r²SCAN on this structure.", "The remaining notes are on the crystal's structure and ground state.", "Its volume ends 5% smaller than in the measured structure from which it began. The calculation leaves out thermal and zero-point expansion."]}, "run_times": {"this_property": ["HSE06 single point with band energies (42 atoms, 24 k-points, bands at 5 k-points): 28 s on 32 vCPUs (AMD EPYC).", "r²SCAN single point (42 atoms, 24 k-points): 26 s on 4 vCPUs (AMD EPYC).", "r²SCAN single point (42 atoms, 90 k-points): 12 s on 16 vCPUs (AMD EPYC).", "r²SCAN single point with band energies, 3 runs (42 atoms, 24 k-points): from 11 s (bands at 16 k-points) to 46 s (bands at 62 k-points) on 16 vCPUs, summing to 71 s.", "r²SCAN+SOC single point with band energies (42 atoms, 24 k-points, with a search for the band edges over many further k-points): 96 s on 16 vCPUs (AMD EPYC).", "Together these used 64 vCPU-minutes.", "Of these, the runs added for a study of the band edges with spin–orbit coupling (methods run: r²SCAN, r²SCAN+SOC) used 49 vCPU-minutes.", "A calculation may also rest on runs that weren't added for it."]}}